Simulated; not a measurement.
{"formula": "Sr6PaO8", "space_group": "Fm-3m", "property": "magnetic ground state among collinear orders", "method": {"name": "r²SCAN", "program": "dft", "known_error": "On compounds of Ce, Yb and the actinides in our tests, it told rightly whether a magnet has a net moment or is an antiferromagnet in 29 of 41, and gave moments to 30 of 43 that have no magnetic order. Its competing phases and elements may have used any of our builds. Put on one zero, their energies agreed within 0.13 meV per atom in nine of ten, but about one magnetic run in fifty ended in another state."}, "notes": ["The moments are spins alone, and a site's is that within a sphere whose radius is about 0.4 of its atom's shortest bond.", "The values with spin–orbit coupling rest on a further run, with no atom moved and the spins started along c. All the others leave it out.", "Few compounds of Pa have been made, so a missing competing phase is likelier than usual.", "A partly filled 5f shell has several states in r²SCAN, and a calculation can end in one that is up to 0.1 eV per atom above the lowest, with another gap and another ranking of the magnetic orders.", "The moments on protactinium are the spins alone, without the orbital moment, which opposes the spin and is usually as large or larger. The real moments on protactinium, and their order, may be quite different, or they may vanish.", "r²SCAN puts the filled 5f levels of protactinium too high and the empty ones too low, so the real gap may be much wider than r²SCAN's, as it was by 1.5 to 2 eV in our tests of three dioxides.", "The ground state's two gaps alone don't show whether spin–orbit coupling has inverted the bands."], "caution": "Some of these results are doubtful; see the notes after them.", "structure": {"cell": {"a": 10.299}, "sites": [["Sr", "24d", 0, 0.25, 0.25], ["Pa", "4a", 0, 0, 0], ["O", "8c", 0.25, 0.25, 0.25], ["O", "24e", 0.2193, 0, 0]], "relaxed_in": "r²SCAN", "starting_structure": "a calculated one from the Alexandria database"}, "values": {"magnetic_order": "antiferromagnetic", "kind_of_order_is_decided_in_this_method": false, "net_moment_μB_per_formula_unit": 0.0, "site_moments_μB": {"Pa": [0.61, -0.61]}, "with_spin_orbit": {"sizes_of_spin_moments_μB": {"Pa": 0.56}}, "without_it_on_the_same_k_points": {"sizes_of_spin_moments_μB": {"Pa": 0.61}}, "list_of_orders": [{"order": "the ground state's order (spins opposed in half of the Pa–Pa pairs at 7.28 Å)", "energy_meV_per_magnetic_atom": -0.8}, {"order": "spins opposed in 2/3 of the Pa–Pa pairs at 7.28 Å", "energy_meV_per_magnetic_atom": -0.4}, {"order": "parallel spins", "energy_meV_per_magnetic_atom": 0}, {"order": "no moments", "energy_meV_per_magnetic_atom": 272}]}, "ground_state": {"method": "r²SCAN", "program": "dft", "energy_above_hull_meV_per_atom": 30}, "notes_on_the_results": {"notes": ["By their coarse meshes of k-points, the list's energies can be several meV off.", "The magnetic order is undecided, since the lowest states are too close to rank with confidence. One of them has a net moment of 1.0 μB per formula unit, and the values are for another. Spins are opposed in half of the Pa–Pa pairs at 7.28 Å and in all at 10.30 Å. The spins form alternating (111) layers, 5.9 Å apart. With its spins parallel, the net moment is 1.00 μB per formula unit, which counts the spin outside the spheres too. The spins lie 7.3 Å or more apart and hardly couple, so they would be paramagnetic at all but the lowest temperatures.", "This is the lowest state found from four collinear starts. The list's distances and energies, per Pa, are from rougher runs with fewer k-points, on the structure relaxed from parallel spins. With the full k-points, and relaxed only where that promised a gain, this state lies 0.4 meV per Pa below parallel spins. Relaxing this order promised next to no gain, so its structure is the one to which the parallel start relaxed. The gap depends on the order: in r²SCAN and on the same k-points, another state, with a net moment of 1.0 μB per formula unit, has a gap that is 0.13 eV narrower."]}}